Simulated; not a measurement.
{"formula": "Ge2TeSe", "space_group": "Pm", "property": "point defect", "of": {"defect": "Te vacancy"}, "method": {"name": "HSE06 supercell at one k-point, with the atoms held where r²SCAN+rVV10 left them after a search in PBEsol, and corrected for its size", "program": "VASP 6.6.1, with our DFT code for the band gap and the permittivities, and pydefect 0.10.1 for the correction", "known_error": "Seven anion vacancies' levels were 0.5 eV from measured ones on average; those tests had no host whose gap r²SCAN closes."}, "notes": ["A shallow level's depth isn't the hybrid's own, since the model takes its mass and permittivity from the study in r²SCAN."], "caution": "Some of these results are doubtful; see the notes after them.", "values": {"host_band_gap_eV": 0.2, "stable_charges": [2, 1, 0], "further_charges_may_be_stable": true, "transition_levels": [{"charges": "+2/+1", "above_valence_band_eV": 0.2, "below_conduction_band_eV": 0.0, "kind": "shallow donor"}, {"charges": "+1/0", "above_valence_band_eV": 0.2, "below_conduction_band_eV": 0.0, "kind": "shallow donor"}]}, "structure": {"cell": {"a": 4.276, "b": 4.045, "c": 5.91, "beta": 94.32}, "sites": [["Ge", "1a", 0, 0, 0], ["Ge", "1b", 0.4645, 0.5, 0.4688], ["Te", "1a", 0.9223, 0, 0.5162], ["Se", "1b", 0.3965, 0.5, 0.03]], "relaxed_in": "r²SCAN+rVV10", "starting_structure": "an ordered model of a disordered alloy, made by putting other elements into a structure from the Materials Project or the Crystallography Open Database and relaxing it with the learned potential PET-OMat"}, "ground_state": {"method": "r²SCAN+rVV10", "program": "our DFT code", "energy_above_hull_meV_per_atom": 58, "magnetic_order": "none"}, "notes_on_the_results": {"notes": ["Charges from +2 to 0 were calculated, in a supercell of 48 atoms whose images lie 11.1 Å apart. There, at one mean-value k-point, away from Γ, VASP relaxed seven defect structures with PBEsol, and then, with r²SCAN+rVV10, the best at each charge that the defect held. A relaxation stops, often at its first step in the second functional, once it is predicted to gain under 4 meV more in the first or 8 meV in the second, and that gain is counted. One that runs out of steps may have up to 50 meV left. The size correction (after Kumagai and Oba) uses a static permittivity of 37 to 99 by axis, from our DFT code's perturbation theory with r²SCAN. That functional gives this crystal next to no gap, so the permittivity is a rough one, from a coarse k-mesh that avoids the points of high symmetry.", "VASP then ran HSE06 on two of the defect's structures and on the perfect cell, with the atoms held. Those are the states that were stable in r²SCAN or might become so, and the hybrid hasn't tested any other charge. The valence-band top is the perfect cell's highest level, moved by r²SCAN's step from its k-point to the true top, and the gap of 0.2 eV is HSE06's by our DFT code. Spin–orbit coupling is left out, and may narrow that gap by up to a few tenths of an eV.", "As the Fermi level rises through the gap, the defect's charge goes from +2 to +1, then 0. (+2/+1) is shallow: no deeper state of its electron was found, and a hydrogen-like model with a calculated band mass of 0.19 free-electron masses binds it by under 0.01 eV. (+1/0) is shallow: no deeper state of its electron was found, and a hydrogen-like model with a calculated band mass of 0.19 free-electron masses binds it by under 0.01 eV. No negative state was found to be stable in the gap.", "Counting from the valence-band top, the study from r²SCAN+rVV10's energies, in the same gap, has (+2/0) at 0.10 eV.", "At a charge of +2, its 6 nearest Ge (at first 2.81 to 3.10 Å away) move by up to 0.2 Å outwards and 0.1 Å inwards.", "No run was made at a negative charge, since the search stops where PBEsol shows no level of the defect's own for more electrons, so such a state isn't ruled out.", "With so narrow a gap in r²SCAN the bands are far from parabolic, so the band mass is rough, and so is a shallow level's depth.", "In r²SCAN+rVV10 the crystal's bands meet or nearly do, so its step to the valence-band top is rough.", "The remaining notes are on the crystal's structure and ground state.", "The ground state's bands, in r²SCAN+rVV10, touch or overlap only slightly, and that functional can close a real gap."]}, "run_times": {"this_property": ["Our DFT code, r²SCAN single point, 2 runs (4 atoms): 5 s (90 k-points) and 8 s (350 k-points) on 4 vCPUs (AMD EPYC).", "Our DFT code, r²SCAN single point with band energies, 6 runs (4 atoms): from 6 s (216 k-points, bands at 20 k-points) to 15 s (216 k-points, bands at 339 k-points) on 4 vCPUs (AMD EPYC), summing to 53 s.", "Our DFT code, r²SCAN single point with band energies (4 atoms, 216 k-points, bands at 2,024 k-points): 24 s on 16 vCPUs (AMD EPYC).", "Our DFT code, HSE06 single point with band energies, 4 runs (4 atoms, 168 k-points): from 54 s (bands at 3 k-points) to 3.1 min (bands at 9 k-points) on 16 vCPUs, summing to 6.4 min.", "Our DFT code, r²SCAN DFPT permittivity and Born charges with their ground state (4 atoms, 72 k-points): 79 s on 4 vCPUs (AMD EPYC).", "Our DFT code, r²SCAN DFPT Γ-point phonons with their ground state (4 atoms, 72 k-points): 3.1 min on 4 vCPUs (AMD EPYC).", "pydefect, finite-size charge corrections, 6 runs: 2 to 3 s each on 4 vCPUs (AMD EPYC), summing to 16 s.", "Its runs, timed or not, include those on the perfect crystal, and the semilocal search for the defect's structures."]}}